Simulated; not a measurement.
{"formula": "Y2N", "space_group": "P-3m1", "property": "electric field gradients and quadrupole couplings", "method": {"name": "r²SCAN+rVV10", "program": "dft", "known_error": "In our tests on 74 crystals, none a known magnet or with a U, 83 quadrupole couplings lay typically 10% from the measured ones, but small ones can be far off, and in four salts with nearly degenerate d orbitals Fe's Mössbauer splittings were mostly 1.6 to 3 times too large."}, "notes": ["The gradients are for atoms at rest. Vzz is the tensor's principal value of largest size. A coupling is the size of eQVzz/h, for the isotope's tabulated quadrupole moment Q (Stone, IAEA, INDC(NDS)-0833, 2021).", "The gradients are those of the magnetic state, whose order, uneven filling of the orbitals or slight distortion can give a site a gradient or an asymmetry that the structure's symmetry forbids. Where it makes a site's atoms differ, the largest is given. An NQR line leaves out the hyperfine field of that order, which would split it."], "caution": "Some of these results are doubtful; see the notes after them.", "values": {"sites": {"Y": {"Vzz_1e21_V_per_m2": -1.12, "asymmetry": 0.0}, "N": {"Vzz_1e21_V_per_m2": 0.17, "asymmetry": 0.0, "Vzz_axis": "along c", "isotope": "14N", "quadrupole_coupling_size_MHz": 0.083, "highest_NQR_line_MHz": 0.062}}}, "structure": {"cell": {"a": 3.508, "c": 5.889}, "sites": [["Y", "2d", "1/3", "2/3", 0.2257], ["N", "1a", 0, 0, 0]], "relaxed_in": "r²SCAN+rVV10", "starting_structure": "a calculated one from the Alexandria database"}, "ground_state": {"method": "r²SCAN+rVV10", "program": "dft", "energy_above_hull_meV_per_atom": 65, "magnetic_order": "antiferromagnetic"}, "notes_on_the_results": {"notes": ["By Löwdin's projections, N's p orbital along the axis of Vzz holds 1.40 electrons, and the two across it 1.41 each on average. These counts move charge from anions to cations, so they compare only between sites with like neighbours, and to about 0.03 electron. In our tests an imbalance of under 0.2 electron followed the gradient poorly.", "At Y, a coarser mesh of k-points may change the gradient by up to a quarter, or by 0.04 × 10²¹ V/m² where it is small.", "The remaining notes are on the crystal's structure and ground state.", "Only some starts reach its moments, and DFT often gives such a metal moments that the real one lacks, so this one's may not be real."]}, "run_times": {"this_property": ["r²SCAN+rVV10 single point with electric field gradients, 2 runs (6 atoms, spin-polarised): 22 s (1,800 k-points) and 32 s (3,703 k-points) on 16 vCPUs (AMD EPYC).", "r²SCAN+rVV10 single point (6 atoms, 960 k-points, spin-polarised): 17 s on 16 vCPUs (AMD EPYC).", "Together these used 19 vCPU-minutes."]}}